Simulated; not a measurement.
{"formula": "LuRuAsO", "space_group": "P4/nmm", "property": "band gap", "method": {"name": "HSE06, without phonons or spin–orbit coupling", "program": "dft", "known_error": "In our tests HSE06 closed several narrow gaps, of up to 0.3 eV, and an optical one of 0.75 eV. A zero can also be false where the real crystal has a lower symmetry."}, "notes": ["The calculation keeps the crystal's symmetry, so it could miss a gap that needs orbitals or charges to order, or atoms to pair."], "structure": {"origin_choice": 2, "cell": {"a": 3.986, "c": 7.906}, "sites": [["Lu", "2c", 0.25, 0.25, 0.374], ["Ru", "2a", 0.75, 0.25, 0], ["As", "2c", 0.25, 0.25, 0.8293], ["O", "2b", 0.75, 0.25, 0.5]], "relaxed_in": "r²SCAN", "starting_structure": "a calculated one from the Open Quantum Materials Database"}, "values": {"band_gap_eV": 0.0}, "ground_state": {"method": "r²SCAN", "program": "dft", "energy_above_hull_meV_per_atom": 17, "band_gap_eV": 0.0, "magnetic_order": "none"}, "run_times": {"this_property": ["HSE06 single point with band energies (8 atoms, 128 k-points, bands at 2 k-points): 12 s on 16 vCPUs (AMD EPYC).", "HSE06 single point (8 atoms, 128 k-points): 16 s on 16 vCPUs (Intel Xeon).", "Together these used 7.5 vCPU-minutes."]}}